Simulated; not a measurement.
{"formula": "RbFeIO6", "space_group": "P312", "property": "magnetic ground state among collinear orders", "method": {"name": "r²SCAN", "program": "dft", "known_error": "On insulators without a U in our tests, it told rightly whether a magnet has a net moment or is an antiferromagnet in 124 of 135, missed measured ordered moments by 0.4 μB on average, and gave an order to 9 of 22 that really have none. Its competing phases and elements may have used any of our builds. Put on one zero, their energies agreed within 0.13 meV per atom in nine of ten, but about one magnetic run in fifty ended in another state."}, "notes": ["The moments are spins alone, and a site's is that within a sphere whose radius is about 0.4 of its atom's shortest bond.", "The values with spin–orbit coupling rest on a further run, with no atom moved and the spins started along c. All the others leave it out."], "caution": "Some of these results are doubtful; see the notes after them.", "structure": {"cell": {"a": 5.016, "c": 6.394}, "sites": [["Rb", "1a", 0, 0, 0], ["Fe", "1d", "1/3", "2/3", 0.5], ["I", "1f", "2/3", "1/3", 0.5], ["O", "6l", 0.3856, -0.0027, 0.6672]], "relaxed_in": "r²SCAN", "starting_structure": "a calculated one, made by putting other elements into a structure from the Materials Project or the Crystallography Open Database and relaxing it with the learned potential PET-OMat"}, "values": {"magnetic_order": "ferromagnetic", "net_moment_μB_per_formula_unit": 2.0, "magnetisation_T": 0.17, "site_moments_μB": {"Fe": 1.67}, "with_spin_orbit": {"sizes_of_spin_moments_μB": {"Fe": 1.67}, "net_spin_moment_μB_per_formula_unit": 2.0}, "without_it_on_the_same_k_points": {"sizes_of_spin_moments_μB": {"Fe": 1.67}, "net_spin_moment_μB_per_formula_unit": 2.0}, "list_of_orders": [{"order": "spins opposed in none of the Fe–Fe pairs at 5.02 Å and all at 6.39 Å", "energy_meV_per_magnetic_atom": -0.1}, {"order": "parallel spins", "energy_meV_per_magnetic_atom": 0}, {"order": "spins opposed in 2/3 of the Fe–Fe pairs at 5.02 Å and all at 6.39 Å (3.1 μB on Fe)", "energy_meV_per_magnetic_atom": 572}, {"order": "spins opposed in 2/3 of the Fe–Fe pairs at 5.02 Å and none at 6.39 Å (3.1 μB on Fe)", "energy_meV_per_magnetic_atom": 572}]}, "ground_state": {"method": "r²SCAN", "program": "dft", "energy_above_hull_meV_per_atom": 16}, "notes_on_the_results": {"notes": ["By their coarse meshes of k-points, the list's energies can be several meV off.", "The magnetic order is undecided, since the lowest states are too close to rank with confidence.", "No state is clearly lower than this one, of those found from 12 collinear starts and from another calculation's result. The list's distances and energies, per Fe, are from rougher runs with fewer k-points, on one structure close to the final one. With the two compared states relaxed and with the full k-points, the best other state lies 0.1 meV per Fe lower. That is so slight that parallel spins are shown by convention. In the list, the state at +572 is a metal.", "Parallel spins end 345 meV per Fe lower from a later start than from an earlier one, which may come from another structure, other moments or another filling of the orbitals.", "Without a U, the gap in r²SCAN of a compound with moments on an open d shell can be several times too narrow.", "The search for the ground state also went on from the structure and moments of another calculation of this crystal, which had ended lower than its usual starts, and whose times aren't counted here. That calculation began from the same starting structure."]}}